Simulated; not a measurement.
{"formula": "CoIn2IO8", "space_group": "Cmmm", "property": "Bader charges", "method": {"name": "r²SCAN, with Bader's analysis of the density", "program": "our DFT code", "known_error": "In our tests on over 100 crystals, our DFT code's and VASP's mean charges of an element differed by 0.01 e in the median, and by about 0.3 e at most, in perchlorates, where our DFT code's match a calculation with all the electrons."}, "notes": ["Sites are numbered by element in the order of the structure's list, and are given only where an element's atoms differ by 0.05 e or more.", "A Bader charge is not an oxidation state: in a salt it's usually smaller, and in an alloy it also counts how the atoms share the space.", "Our own script averages the atoms' charges, and gives any maximum of the density on a bond between two like atoms of a non-metal or metalloid to those atoms.", "The values leave out spin–orbit coupling.", "The remaining notes are on the crystal's structure and ground state.", "r²SCAN can choose the wrong magnetic order, or give one to a crystal that really has none."], "caution": "The crystal's structure or ground state is in some doubt; see the notes after the results.", "structure": {"cell": {"a": 6.509, "b": 6.874, "c": 6.391}, "sites": [["Co", "2a", 0, 0, 0], ["In", "4l", 0, 0.5, 0.2434], ["I", "2d", 0, 0, 0.5], ["O", "4g", 0.2826, 0, 0], ["O", "4h", 0.2892, 0, 0.5], ["O", "8n", 0, 0.1808, 0.2775]], "relaxed_in": "r²SCAN", "starting_structure": "a calculated one from the Alexandria database"}, "values": {"mean_charges_e": {"Co": 1.71, "In": 2.05, "I": 3.66, "O": -1.18}, "charges_of_unlike_sites_e": {"O1": -1.17, "O2": -1.22, "O3": -1.18}, "mean_basin_volumes_Å3": {"Co": 8.8, "In": 11.4, "I": 8.5, "O": 12.9}}, "ground_state": {"method": "r²SCAN", "program": "our DFT code", "energy_above_hull_meV_per_atom": 44, "magnetic_order": "antiferromagnetic"}, "repeats": [{"of": "Bader's analysis", "report": ["The program critic2 divided VASP's r²SCAN density of our DFT code's structure among the atoms by Bader's method.", "Bader charges, in e, as each element's mean: Co +1.70, In +2.04, I +3.51 and O −1.16."]}], "notes_on_the_results": {"notes": ["The remaining notes are on the crystal's structure and ground state.", "Without a U, the gap in r²SCAN of a compound with moments on an open d shell can be several times too narrow."]}, "run_times": {"this_property": ["Our DFT code, r²SCAN single point with Bader charges (24 atoms, 128 k-points, spin-polarised): 49 s on 16 vCPUs (Intel Xeon)."]}}